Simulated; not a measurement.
{"material": "amorphous SiO₂/largely crystalline HfO₂ with an oxide layer of 50% C and 50% Sr", "family": "dipole layers between amorphous silica and largely crystalline hafnia", "design": {"dopant": "C", "codopant": "Sr", "share": 50}, "added_cations_1e14_per_cm2": {"C": 3.63, "Sr": 3.63}, "method": "Learned potentials made this structure. NEP89 quenched the two films, and PET-MAD relaxed them, and then, with every mass set to 25 u, melted the middle of the stack at 5000 K, held it at 3200 K for 4.5 ps, cooled it to 1400 K in 9 ps and then to 100 K, and relaxed it. r²SCAN at 500 eV (PAW, Γ point, dipole correction) then relaxed it for up to 12 steps, towards 0.12 eV/Å. Atoms tagged 0 stayed where the potentials put them, and those tagged 2 moved as one body. The undoped stacks' and crystalline oxides' values were calculated beforehand in the DFT code, with the same PAW files. A threshold shift is the vacuum step of a blank, which is the same stack with a layer of HfO₂, less this stack's. In trials with C alone, no chain of bonds joined the silica to the hafnia in 12 of 16 cells. The shift of such a cell is that of two separate faces with the oxide between them, and not of a bonded gate stack. About half of the carbon was free CO₂.", "check_against_measurements": "This method missed its check: for six elements, differences between mean shifts were 0.32 V off, where 0.25 was allowed and predicting no change gives 0.44. That supports a large change's direction, and not its size. The other quantities are unchecked. No measured shift was compared for C. Measured with Sr alone, in other stacks: the most negative of five caps of unknown dose (Kirsch et al., Applied Physics Letters, 2008), whose shifts were 0.25 to 0.6 V in size (Sivasubramani et al., VLSI Symposium 2007).", "limits": "There is no silicon channel, gate metal or fixed charge, and the layer was put at the interface by hand. The potentials have no explicit long-range electrostatics. PET-MAD's energies favour large dipoles more than r²SCAN's do, so it probably exaggerates differences between layers. The slab's free faces can set its gap. The melt's height is fixed by an assumed volume for each oxide, which the added thickness mostly repeats.", "note": "This is one small glass. Its step scatters from glass to glass by 0.6 to 1.2 V, depending on the layer, so only the mean of many is a prediction. A state's shares are as the DFT code divides it among the atoms, and another division would give other shares.", "zero_of_the_shifts": "The blank only adds HfO₂ to HfO₂, which should shift nothing, yet its vacuum step lies 0.26 ± 0.05 V from that of the stack with no layer, for an unknown cause. So the zero of these shifts is unsure by about that much, and those from the blank were mostly more negative than the measured ones.", "threshold_shift_of_all_cells_V": {"mean": -0.908, "standard_error": 0.102, "cells": 125, "mean_from_the_stack_with_no_layer": -0.639}, "r2SCAN": {"vacuum_step_hafnia_less_silica_eV": 0.164, "slab_gap_eV": 3.529, "highest_filled_state_shares": {"O": 0.94, "Si": 0.0, "Hf": 0.05, "C": 0.0, "Sr": 0.01}, "lowest_empty_state_shares": {"O": 0.7, "Si": 0.26, "Hf": 0.0, "C": 0.02, "Sr": 0.02}, "threshold_shift_V": -2.025, "largest_force_left_eV_per_angstrom": 0.335, "dopants": {"C": {"effective_coordination_number": 2.41, "oxygen_bond_angstrom": 1.22, "share_of_its_oxygens_on_Si": 0.2, "share_of_its_oxygens_on_Hf": 0.2}, "Sr": {"effective_coordination_number": 5.35, "oxygen_bond_angstrom": 2.533, "share_of_its_oxygens_on_Si": 0.1, "share_of_its_oxygens_on_Hf": 0.7}}, "Si_O_Si_bridges": 45, "oxygens_on_one_Si": 6, "O_O_bonds": 0}, "structure_from_the_learned_potentials": {"cell_angstrom": [10.5, 10.5, 30.0], "elements": "O O O O Si O Si O O O O O Si O O Si Si Si O Si Si O O O Si O Si O O Si O O O Si O O O O O Si Si O O Si O O O O O Si Si O O O O O O Si Si O Si O O O Si Si O O Si O O Si O Hf Hf O O O O O O O O O O O O Hf O O Hf Hf O O O Hf Hf O O Hf O Hf Hf O Hf Hf Hf Hf O O Hf O Hf O O O O O O O O O O Hf O O O O Hf Hf Hf Hf O O O O Hf O Hf O O Hf O O O C O O O Sr O O Sr O O O O C O C Sr O C Sr", "tags": "01001111001000010100011011110001001000001110110010001011111100011010110121211222221112211222122211121112112111222212111121112122211212222221211111111111111111111111", "positions_angstrom": [[7.958, 3.794, 7.775], [6.113, 8.376, 10.065], [5.118, 6.359, 5.475], [9.864, 5.05, 6.224], [2.867, 9.781, 9.689], [0.876, 2.917, 9.965], [3.666, 4.085, 11.11], [7.21, 9.235, 12.143], [9.252, 0.925, 7.926], [0.346, 1.408, 5.793], [5.049, 3.562, 11.698], [6.62, 9.999, 7.789], [1.799, 3.466, 8.737], [5.679, 4.941, 7.564], [5.818, 0.955, 5.616], [1.217, 8.245, 11.584], [1.825, 1.175, 6.471], [3.603, 7.967, 14.875], [1.164, 7.209, 6.682], [4.845, 2.131, 6.167], [5.746, 4.946, 5.931], [6.563, 3.331, 9.793], [6.368, 1.444, 11.916], [1.703, 10.051, 6.476], [1.709, 2.007, 11.037], [5.303, 5.317, 14.002], [6.996, 7.879, 11.269], [7.738, 3.721, 12.126], [5.318, 7.782, 7.805], [0.31, 5.913, 7.256], [3.46, 8.271, 6.13], [2.617, 3.077, 11.839], [8.858, 8.914, 8.955], [5.643, 9.071, 8.738], [2.61, 8.841, 11.025], [2.117, 8.838, 8.555], [7.311, 4.863, 5.466], [4.976, 3.59, 5.415], [1.847, 2.175, 7.759], [2.095, 8.552, 6.957], [9.478, 7.533, 9.544], [6.533, 2.725, 14.873], [7.692, 0.398, 10.086], [9.296, 1.217, 6.297], [1.924, 8.224, 14.704], [3.22, 3.941, 9.513], [4.357, 10.012, 9.056], [9.771, 6.56, 8.281], [8.373, 7.134, 10.735], [6.4, 3.652, 8.248], [5.002, 7.804, 6.205], [8.697, 2.614, 5.721], [0.361, 7.579, 10.398], [8.28, 0.032, 5.747], [10.231, 0.172, 10.25], [0.326, 9.342, 12.382], [3.74, 5.631, 11.677], [8.988, 0.012, 9.208], [7.457, 0.3, 11.695], [4.44, 1.806, 14.502], [6.719, 10.214, 6.152], [3.318, 1.574, 5.893], [5.481, 2.404, 7.677], [0.809, 1.424, 12.241], [10.264, 0.272, 11.88], [8.514, 4.124, 6.278], [2.441, 0.778, 10.21], [6.064, 8.851, 5.527], [6.54, 3.036, 11.396], [4.116, 7.567, 13.393], [1.253, 4.799, 7.988], [4.816, 6.228, 12.786], [6.322, 2.391, 22.762], [9.075, 6.04, 20.315], [7.786, 2.389, 24.154], [5.161, 0.693, 20.926], [4.154, 5.746, 18.934], [1.068, 5.892, 22.765], [1.069, 9.396, 22.761], [1.071, 2.395, 22.771], [9.044, 9.405, 22.564], [3.833, 7.645, 24.52], [4.704, 2.479, 18.985], [3.736, 6.766, 15.959], [6.009, 9.608, 19.086], [6.639, 4.137, 24.584], [3.796, 9.406, 22.565], [2.422, 6.736, 17.714], [2.779, 0.3, 20.031], [3.831, 4.143, 24.531], [5.209, 7.64, 23.055], [7.791, 5.888, 24.153], [4.719, 4.138, 20.99], [1.394, 7.644, 24.573], [9.047, 2.392, 22.572], [5.203, 0.642, 23.054], [6.245, 1.205, 19.223], [1.369, 7.129, 12.81], [8.391, 7.961, 19.434], [10.453, 0.644, 23.056], [6.058, 4.324, 17.258], [5.426, 9.0, 17.146], [4.078, 9.171, 20.232], [6.644, 7.639, 24.58], [3.093, 5.672, 20.602], [7.359, 9.048, 20.619], [7.791, 9.393, 24.15], [3.445, 2.121, 20.502], [7.888, 0.49, 20.249], [7.17, 5.538, 20.102], [2.541, 5.892, 24.15], [6.318, 9.391, 22.765], [2.54, 2.393, 24.159], [9.078, 4.143, 24.528], [10.02, 4.149, 20.821], [1.387, 0.642, 24.583], [10.456, 0.79, 20.962], [2.88, 7.714, 20.694], [2.223, 3.657, 20.125], [7.379, 2.865, 19.327], [9.078, 0.641, 24.529], [10.259, 7.491, 21.059], [0.954, 7.946, 17.591], [5.792, 4.471, 19.272], [6.636, 0.642, 24.579], [2.605, 4.281, 14.469], [3.829, 0.644, 24.527], [1.39, 4.146, 24.585], [10.456, 7.644, 23.052], [9.248, 2.194, 20.359], [5.982, 5.681, 15.883], [10.455, 4.141, 23.059], [9.521, 5.373, 18.428], [9.046, 5.894, 22.568], [9.083, 7.646, 24.521], [3.798, 5.889, 22.568], [2.54, 9.396, 24.149], [3.796, 2.396, 22.573], [5.203, 4.138, 23.059], [0.361, 4.253, 13.898], [6.32, 5.887, 22.768], [0.735, 4.268, 18.761], [5.626, 7.969, 20.978], [1.606, 4.959, 17.137], [4.351, 9.257, 15.443], [1.493, 4.253, 14.19], [3.804, 8.538, 18.257], [6.256, 6.726, 12.109], [7.889, 5.545, 15.471], [0.763, 9.227, 19.811], [10.442, 7.222, 14.521], [8.438, 1.077, 16.508], [9.103, 7.409, 16.951], [10.151, 2.549, 18.609], [6.293, 0.706, 17.114], [8.835, 0.629, 12.495], [7.53, 9.529, 16.411], [7.508, 0.287, 16.64], [6.327, 7.31, 16.931], [1.032, 7.527, 14.061], [8.395, 3.503, 16.988], [1.481, 6.032, 19.486], [5.48, 2.263, 14.681], [8.605, 5.497, 13.179]]}, "structure_after_r2SCAN": {"cell_angstrom": [10.5, 10.5, 30.0], "elements": "O O O O Si O Si O O O O O Si O O Si Si Si O Si Si O O O Si O Si O O Si O O O Si O O O O O Si Si O O Si O O O O O Si Si O O O O O O Si Si O Si O O O Si Si O O Si O O Si O Hf Hf O O O O O O O O O O O O Hf O O Hf Hf O O O Hf Hf O O Hf O Hf Hf O Hf Hf Hf Hf O O Hf O Hf O O O O O O O O O O Hf O O O O Hf Hf Hf Hf O O O O Hf O Hf O O Hf O O O C O O O Sr O O Sr O O O O C O C Sr O C Sr", "tags": "01001111001000010100011011110001001000001110110010001011111100011010110121211222221112211222122211121112112111222212111121112122211212222221211111111111111111111111", "positions_angstrom": [[7.958, 3.794, 7.775], [6.081, 8.375, 10.074], [5.118, 6.359, 5.475], [9.864, 5.05, 6.224], [2.871, 9.765, 9.705], [0.879, 2.906, 9.96], [3.662, 4.06, 11.109], [7.216, 9.202, 12.136], [9.252, 0.925, 7.926], [0.346, 1.408, 5.793], [5.048, 3.521, 11.674], [6.62, 9.999, 7.789], [1.799, 3.466, 8.737], [5.679, 4.941, 7.564], [5.818, 0.955, 5.616], [1.208, 8.212, 11.573], [1.825, 1.175, 6.471], [3.335, 7.704, 14.974], [1.164, 7.209, 6.682], [4.845, 2.131, 6.167], [5.746, 4.946, 5.931], [6.561, 3.308, 9.782], [6.331, 1.376, 11.897], [1.703, 10.051, 6.476], [1.705, 1.993, 11.042], [5.276, 5.237, 14.001], [6.964, 7.849, 11.274], [7.745, 3.606, 12.11], [5.318, 7.782, 7.805], [0.31, 5.913, 7.256], [3.46, 8.271, 6.13], [2.622, 3.053, 11.832], [8.858, 8.914, 8.955], [5.643, 9.071, 8.738], [2.611, 8.805, 11.02], [2.117, 8.838, 8.555], [7.311, 4.863, 5.466], [4.976, 3.59, 5.415], [1.847, 2.175, 7.759], [2.095, 8.552, 6.957], [9.448, 7.523, 9.548], [6.215, 2.516, 14.839], [7.705, 0.395, 10.09], [9.296, 1.217, 6.297], [1.661, 7.863, 14.733], [3.217, 3.933, 9.505], [4.357, 10.012, 9.056], [9.771, 6.56, 8.281], [8.315, 7.106, 10.689], [6.4, 3.652, 8.248], [5.002, 7.804, 6.205], [8.697, 2.614, 5.721], [0.339, 7.617, 10.36], [8.28, 0.032, 5.747], [10.241, 0.15, 10.261], [0.351, 9.316, 12.397], [3.738, 5.6, 11.672], [9.001, 0.007, 9.218], [7.461, 0.266, 11.699], [4.209, 1.477, 14.294], [6.719, 10.214, 6.152], [3.318, 1.574, 5.893], [5.481, 2.404, 7.677], [0.799, 1.414, 12.241], [10.273, 0.24, 11.896], [8.514, 4.124, 6.278], [2.434, 0.76, 10.212], [6.064, 8.851, 5.527], [6.526, 2.966, 11.38], [3.981, 7.446, 13.501], [1.253, 4.799, 7.988], [4.757, 6.19, 12.831], [5.909, 2.112, 22.9], [8.668, 5.756, 20.486], [7.374, 2.11, 24.292], [4.753, 0.44, 21.067], [3.766, 5.475, 19.059], [0.656, 5.613, 22.903], [0.656, 9.117, 22.9], [0.659, 2.116, 22.91], [8.632, 9.126, 22.702], [3.42, 7.366, 24.659], [4.295, 2.201, 19.117], [3.452, 6.437, 15.987], [5.6, 9.356, 19.243], [6.226, 3.858, 24.722], [3.383, 9.127, 22.703], [2.036, 6.457, 17.834], [2.378, 0.028, 20.172], [3.418, 3.864, 24.669], [4.796, 7.361, 23.193], [7.378, 5.61, 24.291], [4.328, 3.864, 21.113], [0.981, 7.365, 24.712], [8.634, 2.114, 22.71], [4.79, 0.363, 23.192], [5.84, 0.948, 19.358], [1.33, 7.006, 12.69], [7.977, 7.706, 19.636], [10.04, 0.366, 23.194], [5.656, 4.055, 17.352], [5.041, 8.758, 17.33], [3.672, 8.899, 20.382], [6.231, 7.361, 24.718], [2.711, 5.393, 20.735], [6.959, 8.806, 20.813], [7.379, 9.114, 24.289], [3.047, 1.845, 20.647], [7.469, 0.239, 20.404], [6.763, 5.264, 20.207], [2.128, 5.613, 24.289], [5.906, 9.112, 22.903], [2.127, 2.114, 24.297], [8.666, 3.865, 24.666], [9.623, 3.876, 20.962], [0.974, 0.363, 24.721], [10.039, 0.518, 21.086], [2.485, 7.439, 20.822], [1.83, 3.395, 20.278], [6.978, 2.6, 19.44], [8.665, 0.362, 24.667], [9.881, 7.2, 21.191], [0.568, 7.655, 17.679], [5.388, 4.192, 19.39], [6.223, 0.363, 24.718], [1.909, 3.607, 14.754], [3.416, 0.366, 24.665], [0.978, 3.867, 24.724], [10.043, 7.366, 23.19], [8.837, 1.925, 20.504], [5.594, 5.469, 16.052], [10.042, 3.862, 23.198], [9.148, 5.119, 18.596], [8.633, 5.616, 22.706], [8.67, 7.367, 24.659], [3.386, 5.61, 22.706], [2.127, 9.117, 24.287], [3.383, 2.118, 22.711], [4.79, 3.859, 23.197], [-0.406, 3.671, 14.972], [5.907, 5.609, 22.907], [0.353, 3.997, 18.913], [5.225, 7.708, 21.119], [1.244, 4.661, 17.271], [3.965, 9.01, 15.627], [0.771, 3.65, 14.909], [3.407, 8.247, 18.384], [6.184, 6.742, 12.146], [7.529, 5.365, 15.734], [0.358, 8.953, 19.962], [10.286, 6.752, 14.283], [8.026, 0.836, 16.566], [8.674, 7.151, 17.215], [9.752, 2.295, 18.748], [5.908, 0.453, 17.247], [8.836, 0.594, 12.497], [7.146, 9.269, 16.562], [7.113, 0.035, 16.758], [5.924, 7.057, 17.143], [0.874, 7.195, 13.944], [8.034, 3.259, 17.126], [1.121, 5.778, 19.582], [5.206, 1.994, 14.562], [8.209, 5.318, 13.49]]}, "run_times": ["melt and quench of 2 cells with the learned potential PET-MAD, 64 runs (164 atoms): 3,120 to 6,365 s each on 4 vCPUs (AMD EPYC, Intel Xeon).", "r²SCAN relaxation, 126 runs (164 atoms): 110 to 1,113 s each on 16 vCPUs (AMD EPYC, Intel Xeon).", "HSE06 single point, 4 runs (164 atoms): 417 to 576 s each on 16 vCPUs (AMD EPYC)."]}